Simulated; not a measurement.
{"fragment": "Cp", "formula": "C5H5", "covered_by": "Al*, 16 in the cell, or 10.9 a nm²", "abbreviations": {"Cp": "cyclopentadienyl, C5H5"}, "face": "θ-CuAl₂(001)", "about": "Part of a network of reactions for the thermal atomic layer deposition of CuAl2 on itself. The slab was cut from the crystal at rev-vdW-DF2's lattice (a = 6.044, c = 4.870 Å), and is 7.1 Å thick, with its lowest 55% of atoms held and Al outermost. In rev-vdW-DF2 it had the lowest surface energy of 29 endings of 9 low-index faces that aren't polar, each in its smallest cell, at chemical potentials midway between those of the film's equilibria with its two neighbouring solids. In rev-vdW-DF2's tests of this slab with Cl, CO and an adatom, a finer k-mesh than the energies' moved an energy of adsorption by up to 0.07 eV (5.8%), a wider cell (where the site was the same) by 0.02 eV (1.8%), and more held layers by 0.10 eV (8.0%), where the percentages are of those energies' mean size. The film is taken to be this form of the crystal, though it may grow in another, or be amorphous.", "method": "Plane-wave PAW DFT in our DFT code. rev-vdW-DF2 made the structures and vibrations, from starts that learned potentials proposed, and r²SCAN+rVV10, optB88-vdW and RPBE are single points on those structures. optB88-vdW is close kin to rev-vdW-DF2, so their agreement shows little. RPBE has no dispersion, so it binds large fragments too weakly, to the slab and to each other. A star marks what is adsorbed. Energies are electronic, with no zero-point energy unless they say so. PET-MAD ran with D3 dispersion. The slab is Al64Cu24, with its lowest 48 atoms held, in a cell of 1.46 nm² by 25 Å, with a dipole correction. Its k-mesh is 3×3 for structures and 3×3 for energies, which are extrapolated from a Gaussian smearing of 0.2 eV. Each energy had a search for lower electronic states. rev-vdW-DF2's also tested for a magnet, and the other methods have spin only where it found one. In a bond or a structure the slab's atoms are marked (s) and the layer's (l), and z is from the slab's highest atom under the layer alone. Atoms count as bonded within 1.22 times the sum of their covalent radii plus 0.1 Å, and hollows of different stacking aren't told apart. Wavenumbers are with the slab held still, so by the reduced mass the stretch of a bond to one of its atoms is too low, by up to about half where that atom is much the lighter. The layer is held still too, so the stretch of a heavy atom's bond to one of its light atoms can be several times too low. The layer serves as the surface. Its atoms stay near their places in the lowest arrangement found in which all touch the slab, and none of the slab's moves by over about 1.8 Å. Each energy is taken against that layer alone. Whatever the equation names is added to the whole layer. Whether such a layer would form, or last at a process's temperature, isn't tested here.", "the_layer_alone_in_rev-vdW-DF2": {"copies_by_their_bonds": {"Al to 4 Al and 1 Cu": 8, "Al to 2 Al": 4, "Al to 1 Al": 2, "Al to 3 Al": 2}, "contacts_of_bonding_length_between_copies": {"Al–Al": 25}}, "known_errors": ["Against 9 binding energies of H, O and small molecules on Ru, Rh and Ir, derived from measurements, the mean absolute error was 0.33 eV (29% of the mean size) in rev-vdW-DF2, 0.49 (43%) in r²SCAN+rVV10, 0.33 (29%) in optB88-vdW and 0.29 (25%) in RPBE. In rev-vdW-DF2, all of them were too strong. RPBE's error is mostly that of NH₃ and two alkanes, which it binds too weakly or not at all. In rev-vdW-DF2, 7 differences between them of over 0.2 eV (0.61 on average) were 25% off, and 100% had the right sign. So rev-vdW-DF2 missed our pass mark (0.2 eV and 25%, with differences under 50% off and 85% right in sign). Trends between faces are barely tested. No measured case had a halogen, a precursor or a large ligand, or was on Mo or a compound.", "That check is of clean faces. Among spectators only two values were checked, water's binding among O on Ru and CO's barrier to burning among O on Rh (with 0.44 of a layer, against the measured 0.5), and the mean absolute error was 0.18 eV (20% of the mean size) in rev-vdW-DF2, 0.33 (37%) in r²SCAN+rVV10, 0.18 (21%) in optB88-vdW and 0.27 (30%) in RPBE. These are too few for a pass.", "A lower arrangement may exist. A fragment that is no step's reactant has seldom had such a start.", "Of 161 random states and tops on covered faces, a search twice as long from another seed found one lower by over 0.1 eV for 29 (18%), by 1.12 eV at most, and only a higher one for 25. It found one for 1 of the 2 that had none.", "In 14 random cases with no spin in the narrower cells, VASP's r²SCAN+rVV10 gave the saddles' heights over their two ends within 0.008 eV of this program's on average (1.0% of their mean size), and 0.04 eV at worst."], "search": "The learned potential PET-MAD relaxed 112 starts, and then 96 changes to the lowest. Another learned potential relaxed the lowest again, with more starts. DFT relaxed 5 of the proposed structures.", "reaction": "5 CH4(g) → (Cp)* + 7.5 H2(g)", "its_energy_eV": {"covered": {"rev-vdW-DF2": 4.97, "r²SCAN+rVV10": 5.55, "optB88-vdW": 4.92, "RPBE": 6.23, "range": "1.31 eV, 24% of their mean size (0.63 eV without RPBE)", "signs": "agree"}, "clean": {"rev-vdW-DF2": 4.99, "r²SCAN+rVV10": 5.75, "optB88-vdW": 4.93, "RPBE": 6.26}}, "rise_from_the_clean_face_eV": {"rev-vdW-DF2": -0.02, "r²SCAN+rVV10": -0.2, "optB88-vdW": -0.01, "RPBE": -0.03, "range": "0.19 eV, of values near zero (0.19 eV without RPBE)", "signs": "too near zero to tell"}, "in_rev-vdW-DF2": {"bonded": "C to 1 Al (×2)", "bonded_on_the_clean_face": "C to 1 Al", "bonds_to_the_slab_Å": {"C1–Al(l)": [2.29], "C7–Al(l)": [2.18]}, "own_bonds_Å": {"C1–C3": 1.44, "C3–C5": 1.38, "C5–C7": 1.45, "C1–C9": 1.42, "C7–C9": 1.43}, "bader_charge_e": -0.77, "bader_charges_e": {"C1": -0.35, "C3": -0.05, "C5": -0.08, "C7": -0.44, "C9": -0.11}, "work_function_eV": {"the_layer_alone": 4.33, "with_it": 4.05}, "wavenumbers_cm-1": "55 60 76 132 203 235 578 587 731 739 763 816 820 846 878 978 992 1038 1051 1097 1235 1323 1348 1390 1451 3066 3082 3111 3119 3138", "structure_Å": "C1 0.00 0.00 4.56; H2 -1.02 0.14 4.91; C3 1.10 0.89 4.82; H4 1.01 1.92 5.16; C5 2.28 0.22 4.54; H6 3.29 0.63 4.62; C7 1.96 -1.11 4.06; H8 2.64 -1.97 4.08; C9 0.54 -1.24 4.13; H10 -0.02 -2.16 3.95; Al(l) -0.67 0.46 2.41; Al(l) 2.20 -0.67 1.94"}, "run_times": ["a search for a fragment's layers with the learned potential PET-MAD (116 atoms): 3,541 s on 16 vCPUs (AMD EPYC).", "anneals by molecular dynamics, and relaxations with a learned potential, and not DFT (104 atoms): 121 s on one shared H100.", "relaxations with a learned potential, and not DFT, 2 runs (104 to 114 atoms): 1 to 35 s each on one shared H100.", "rev-vdW-DF2 relaxation of a slab in our DFT code, 10 runs (104 to 114 atoms): 73 to 967 s each on 16 vCPUs (AMD EPYC, Intel Xeon).", "rev-vdW-DF2 single point on a slab in our DFT code, with a search for lower electronic states, 4 runs (104 to 114 atoms): 37 to 941 s each on 16 vCPUs (AMD EPYC, Intel Xeon).", "a search for a fragment's poses with the learned potential PET-MAD (114 atoms): 916 s on 16 vCPUs (AMD EPYC).", "r²SCAN+rVV10 single point on a slab in our DFT code, with a search for lower electronic states, 2 runs (104 to 114 atoms): 129 to 173 s each on 16 vCPUs (AMD EPYC, Intel Xeon).", "optB88-vdW single point on a slab in our DFT code, with a search for lower electronic states, 2 runs (104 to 114 atoms): 57 to 62 s each on 16 vCPUs (AMD EPYC).", "RPBE single point on a slab in our DFT code, with a search for lower electronic states, 2 runs (104 to 114 atoms): 44 to 101 s each on 16 vCPUs (AMD EPYC, Intel Xeon).", "rev-vdW-DF2 force constants of an adsorbate by finite differences in our DFT code, 2 runs (114 atoms): 1,300 to 1,935 s each on 16 vCPUs (Intel Xeon)."]}